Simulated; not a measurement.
{"property": "binding of a point defect to a dislocation", "host": "GaP", "host_structure": "zinc-blende", "dislocation": "90° Shockley partial", "burgers_vector": "1/6⟨112⟩, 2.23 Å long", "line": "⟨110⟩", "glide_plane": "{111}", "core": "Ga core", "form": "glide set, with the double-period reconstruction", "defect": "C in place of P", "series": ["Substitutes for P, and its vacancy, at the 90° Shockley partial (Ga core; double period) in GaP, by defect", "C in place of P at the dislocations of GaP, by dislocation"], "definition": "The defect's energy in the perfect crystal less that at its best place found at the core, each over the same cell without it, so that a positive value means attraction. The defect is defined by the atoms added and removed, and may take any shape. The main value has the Fermi level at the middle of each method's own gap, and on each side the charge that HSE06 makes stable there, among those found. The cores' own bands keep their filling.", "cell": "A periodic cell of 576 atoms, 15.4 Å long along the line, has two straight dislocations of opposite sign, joined by a ribbon of intrinsic stacking fault. Each lies 19 Å from the nearest other, and the cell was strained to cancel its mean stress, except along the line. The two cores are chemically unlike, and can carry opposite charges, which shifts each one's electrostatic potential. One dislocation takes the defect.", "method": "Plane-wave PAW DFT in our DFT code, at 0 K, with no vibrations or spin–orbit coupling. Every run has a cutoff of 330 eV (the middle of its fade, and below the program's default for many elements) and Gaussian smearing of 0.01 eV. r²SCAN relaxed the structures, at its own lattice. The values in HSE06 and a dielectric-dependent r²SCAN hybrid (10.7% exact exchange, which is 1/ε∞ in r²SCAN) are single points on those. Each supercell's energy follows our DFT code's search for lower electronic states, magnetic ones included. The reference is a perfect supercell of 576 atoms with the same length along the line. Forces are under 0.02 eV/Å, at the k-point (¼, ¼, ¼). Charged cells have Kumagai and Oba's correction, with r²SCAN's static permittivity (a mean of 11.4), and the two cells are aligned by the potential at the atoms farthest from the cores. A charge counts only where our own test finds its carriers bound to the defect, and not spread through the cell or along a core. A carrier that only a hybrid's own relaxation would trap is missed.", "search": "At the core the learned potential PET-MAD made 64 relaxations, from unlike sites and from random leaps. At each charge of the main search another learned potential relaxed 44 starts. DFT relaxed 24 structures: the lowest of those and some sites picked for their strain or bonding, and at other charges its own lowest and some with a bond opened. The perfect crystal was searched likewise, with 3 in DFT.", "known_errors": "This kind of calculation missed its small check against measurements. In Si, r²SCAN binds neutral O 44% and neutral B 90% more strongly than measured, and neutral Au 53% more weakly, though measurements average over sites. A weaker check of sites, mostly against images of nitride alloys, passed with 9 of 10: in eight cases in GaN, AlN and diamond (four from one experiment) r²SCAN puts the solute on the observed side of the core, as its size alone would, and in GaN it picks the dislocation that gathers more Al, but not the one that gathers more Mg. Binding energies in other hosts, and the charge levels, are unchecked. In 15 repeats, a cell with 1.8 times the atoms changed r²SCAN's binding by 0.025 eV (3%) on average, and by up to 0.08 eV (20%) for a charged dopant in GaAs. In 5, a longer line changed it by 0.016 eV (1%) on average. In 29 random cases, two searches from different seeds, one twice as wide and neither with exchanges of atoms, gave main values within 0.05 eV in 25. For a vacancy and an interstitial in SiC they differed by 0.6 and 0.7 eV (19 and 66%). In 6 cases the energy at some charge differed by over 0.1 eV, so the other charges and the levels are less sure. On 67 bindings in 14 semiconductors, r²SCAN in VASP differed by 0.024 eV (2%) on average, and at most by 0.18 eV (43%), for Cu in InP. That leaves out five in which VASP ended in another spin state, and those in which it gave no value. In 58 tests of r²SCAN, PBEsol and RPBE on small cells, these settings gave forces within 0.5% of those at 600 eV with the default cores.", "doubts": ["A charged defect's binding here includes the electrostatic potential of a charged line, which depends on the distance to the other core, and in a real crystal on its screening.", "Some of these results are doubtful; see the notes after them."], "charge": {"at_the_core": 1, "in_the_perfect_crystal": -1}, "binding_energy_eV": {"r²SCAN": -0.15, "HSE06": 0.08, "dielectric-dependent r²SCAN hybrid": -0.03}, "agreement": "They disagree on the sign. They span 0.23 eV, or 265% of their mean size.", "by_charge": {"+3": {"r²SCAN at the core": "4 Ga at 1.94–2.03 Å, 0.0 μB, but not stable while the clean core is neutral, so the core itself may hold these carriers", "r²SCAN in the perfect crystal": "not calculated"}, "+2": {"r²SCAN at the core": "4 Ga at 1.94–2.03 Å, 1.0 μB, but not stable while the clean core is neutral, so the core itself may hold these carriers", "r²SCAN in the perfect crystal": "not calculated"}, "+1": {"r²SCAN at the core": "4 Ga at 1.95–2.03 Å, 0.0 μB", "r²SCAN in the perfect crystal": "leaves holes in a band"}, "0": {"r²SCAN at the core": "4 Ga at 1.99–2.01 Å, 1.0 μB", "r²SCAN in the perfect crystal": "leaves holes in a band"}, "−1": {"r²SCAN at the core": "4 Ga at 1.99–2.04 Å, 0.0 μB", "r²SCAN in the perfect crystal": "4 Ga at 2.03 Å, 0.0 μB", "binding_eV": {"r²SCAN": -0.13, "HSE06": -0.14}}}, "charge_levels": {"about": "Transitions between the charges that count, in eV above the perfect crystal's valence edge, so with no shallow, hydrogen-like ones. HSE06 has only the charges that r²SCAN makes stable, or nearly so, in or near its gap, at the core or in the crystal. The core's are given only within the window in which the clean core stays neutral, as judged by the clean array's bands and by opening a bond to trap two carriers.", "r²SCAN": {"crystal's_gap": 1.85, "in_the_perfect_crystal": "none found", "window": [0.45, 1.27], "at_the_core": {"+1/−1": 0.92}, "binding_eV_with_the_Fermi_level_at_the_window's_ends": [0.8, -0.13]}, "HSE06": {"crystal's_gap": 2.23, "in_the_perfect_crystal": "none found", "window": [0.75, 1.72], "at_the_core": {"+1/−1": 1.23}, "binding_eV_with_the_Fermi_level_at_the_window's_ends": [0.82, -0.14]}}, "by_place": {"about": "r²SCAN's binding at each unlike place that it relaxed, with the charge −1 there and in the perfect crystal. It leaves out 3 where the defect didn't hold that charge or the other dislocation changed, which may be lower.", "columns": ["x from the core's middle (Å)", "y", "the clean site's volume (% over the crystal's)", "nearest atoms", "binding (eV)"], "rows": [[-10.2, -9.7, 0.2, "4 Ga at 2.03 Å", 0.0, "between the dislocations"], [-3.3, 3.1, -2.6, "4 Ga at 1.99–2.04 Å", -0.13], [3.1, 3.1, -3.5, "4 Ga at 1.98–2.03 Å", -0.13], [-2.3, -3.2, 8.3, "4 Ga at 2.06–2.14 Å", -0.86]]}, "structures_in_r²SCAN": {"about": "Of the main states. Atoms are given in Å from the guest, with z along the line, and at the core y normal to {111}. The crystal's nearest neighbours are 2.36 Å apart. A Löwdin charge depends on its basis, and suits only a comparison of the two places.", "clean_core": {"period_ang": 7.71, "in_7.71_ang_of_line": {"rings_of_3_4_5_or_7_atoms": {"5": 4, "7": 8}, "atoms_without_their_four_usual_neighbours": {"Ga bonded to 1 Ga and 3 P": 4}}, "shortest_and_longest_bonds_ang": {"Ga–P": [2.31, 2.51], "Ga–Ga": [2.46, 2.46]}, "least_and_greatest_bond_angle_deg": [93, 137]}, "at_the_core": {"ang_from_the_core's_middle": 4.5, "side": "the extra half-plane's (compressed)", "clean_site's_Voronoi_volume_percent_over_the_crystal's": -2.6, "clean_site's_neighbours": {"Ga": 4}, "electron's_potential_energy_at_the_clean_site_over_the_far_atoms'_eV": 0.57, "nearest_atoms": "4 Ga at 1.95–2.03 Å", "ang_off_its_site": 0.03, "host_atoms_that_moved_over_0.3_bonds": 0, "Lowdin_charge_e": -0.78, "moment_added_to_the_cell_muB": 0.0, "charge_correction_eV": 0.07, "atoms": ["C 0.00 0.00 0.00", "Ga -0.09 -1.94 0.01", "Ga 1.91 0.62 -0.06", "Ga -0.90 0.64 1.70", "Ga -0.92 0.63 -1.70", "P 2.14 3.00 -0.01", "P -3.16 -0.12 -1.89", "P -3.15 -0.11 1.91", "P 3.19 0.02 1.88", "P -1.11 3.00 -1.89", "P -1.11 3.00 1.92", "P 3.20 -0.05 -1.96", "P -0.65 -3.23 -1.84", "P 0.02 -0.11 -3.79", "P -0.64 -3.22 1.91", "P 0.03 -0.08 3.80"]}, "in_the_perfect_crystal": {"nearest_atoms": "4 Ga at 2.03 Å", "ang_off_its_site": 0.0, "host_atoms_that_moved_over_0.3_bonds": 0, "Lowdin_charge_e": -0.76, "moment_added_to_the_cell_muB": 0.0, "charge_correction_eV": 0.06, "atoms": ["C 0.00 0.00 0.00", "Ga 0.00 -2.03 0.00", "Ga 1.91 0.68 0.00", "Ga -0.95 0.68 1.66", "Ga -0.95 0.67 -1.66", "P 1.09 -3.09 1.88", "P 1.09 -3.09 -1.88", "P 3.27 0.01 1.88", "P 3.27 0.01 -1.88", "P -2.17 -3.09 0.00", "P -3.26 0.01 1.90", "P -1.09 3.08 -1.90", "P 2.19 3.08 0.00", "P -1.09 3.08 1.90", "P -3.27 0.01 -1.90", "P -0.01 0.01 3.79", "P -0.01 0.01 -3.79"]}}, "notes_on_the_results": {"doubts": ["The defect is hardly bound or is repelled, so the value is only that of the best place tried, 5 Å from the core's middle, and would tend to zero farther out."]}, "run_times": ["r²SCAN relaxation of the host alone in the dipole's cell, with a search for lower electronic states, in our DFT code (576 atoms): 44 s on one H200.", "a search of a defect's sites and shapes, with the learned potential PET-MAD, 2 runs (576 atoms): 121 to 226 s each on 16 vCPUs (Intel Xeon).", "r²SCAN relaxation of the defect in the dipole's cell, with a search for lower electronic states, in our DFT code, 24 runs (576 atoms): 43 to 137 s each on one H100.", "relaxations with a learned potential, and not DFT, 8 runs (576 atoms): 2 to 13 s each on one shared H100.", "r²SCAN relaxation of the host after the guest has left, in the dipole's cell, with a search for lower electronic states, in our DFT code (576 atoms): 66 s on one H100.", "HSE06 single point of the defect in the dipole's cell, with a search for lower electronic states, in our DFT code, 5 runs (576 atoms): 89 to 95 s each on one H100.", "HSE06 single point of the host alone in the dipole's cell, with a search for lower electronic states, in our DFT code (576 atoms): 79 s on one H200.", "r²SCAN relaxation of carriers that the clean core traps, in the dipole's cell, with a search for lower electronic states, in our DFT code, 2 runs (576 atoms): 54 to 75 s each on one H200.", "HSE06 single point of carriers that the clean core traps, in the dipole's cell, with a search for lower electronic states, in our DFT code (576 atoms): 81 s on one H200.", "dielectric-dependent r²SCAN hybrid single point of the defect in the dipole's cell, with a search for lower electronic states, in our DFT code (576 atoms): 116 s on one H100.", "dielectric-dependent r²SCAN hybrid single point of the host alone in the dipole's cell, with a search for lower electronic states, in our DFT code (576 atoms): 105 s on one H200.", "r²SCAN relaxation of the host alone in the perfect supercell, with a search for lower electronic states, in our DFT code (576 atoms): 35 s on one H200.", "r²SCAN relaxation of the defect in the perfect supercell, with a search for lower electronic states, in our DFT code, 3 runs (576 atoms): 42 to 85 s each on one H100.", "HSE06 single point of the defect in the perfect supercell, with a search for lower electronic states, in our DFT code (576 atoms): 93 s on one H100.", "HSE06 single point of the host alone in the perfect supercell, with a search for lower electronic states, in our DFT code (576 atoms): 79 s on one H200.", "dielectric-dependent r²SCAN hybrid single point of the defect in the perfect supercell, with a search for lower electronic states, in our DFT code (576 atoms): 122 s on one H100.", "dielectric-dependent r²SCAN hybrid single point of the host alone in the perfect supercell, with a search for lower electronic states, in our DFT code (576 atoms): 112 s on one H200."]}